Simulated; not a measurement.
{"formula": "C10H8Br4CdN2", "space_group": "P2_1/c", "property": "point defect", "of": {"defect": "C vacancy", "site": ["C", "4e", 0.1326, 0.7241, 0.1789]}, "method": {"name": "r²SCAN+rVV10 supercell at one k-point, searched from several starting structures in PBEsol, corrected for its size, and set against HSE06's band edges", "program": "VASP 6.6.1, with our DFT code for the band edges and the permittivity, and pydefect 0.10.1 for the correction"}, "notes": ["Only the nearest neighbours are listed, so longer bonds may be left out.", "The remaining notes are on the crystal's structure and ground state.", "The gap in r²SCAN+rVV10 is typically 20 to 30% too narrow, by our tests."], "caution": "Some of these results are doubtful; see the notes after them.", "structure": {"cell": {"a": 3.908, "b": 14.681, "c": 11.835, "beta": 89.52}, "sites": [["N", "4e", 0.0057, 0.1578, 0.9517], ["H", "4e", -0.0077, 0.0868, 0.3708], ["H", "4e", 0.243, 0.7045, 0.2589], ["H", "4e", 0.2232, 0.632, 0.7011], ["H", "4e", 0.2356, 0.1958, 0.1011], ["Cd", "2a", 0, 0, 0], ["C", "4e", -0.0036, 0.1583, 0.3933], ["C", "4e", 0.1326, 0.7241, 0.1789], ["C", "4e", 0.1231, 0.685, 0.6471], ["C", "4e", 0.1308, 0.2205, 0.0223], ["C", "4e", 0.1296, 0.1876, 0.4953], ["Br", "4e", 0.3066, 0.1034, 0.6008], ["Br", "4e", 0.501, 0.5329, 0.3378]], "relaxed_in": "r²SCAN+rVV10", "starting_structure": "a measured one from the Crystallography Open Database"}, "values": {"stable_charges": null, "transition_levels": null, "formation_energy_with_fermi_level_at_valence_band_top_eV": null, "formation_energy_with_fermi_level_in_mid_gap_eV": null}, "ground_state": {"method": "r²SCAN+rVV10", "program": "our DFT code", "energy_above_hull_meV_per_atom": 299, "magnetic_order": "none"}, "notes_on_the_results": {"notes": ["Charges from +2 to −2 were calculated, in a supercell of 150 atoms whose images lie 11.7 Å apart. There, at one mean-value k-point, away from Γ, VASP relaxed eleven defect structures with PBEsol, and then, with r²SCAN+rVV10, the best at each charge that the defect held. A relaxation stops, often at its first step in the second functional, once it is predicted to gain under 4 meV more in the first or 8 meV in the second, and that gain is counted. One that runs out of steps may have up to 50 meV left. The size correction (after Kumagai and Oba) uses a static permittivity taken as 3.8 to 4.7 by axis. In our DFT code's perturbation theory with r²SCAN a polar vibration is too near zero in frequency to fix the permittivity, and that vibration is taken as real and very soft. Of two sites it is on the one that is lowest at a charge of 0, by 0.32 eV in PBEsol. Its other charges were started only there, and on another site its levels may differ. Of the five sites that C has, only three were calculated.", "The band edges are HSE06's, by our DFT code, 4.3 eV apart. Aligned by the mean electrostatic potential, HSE06's valence-band top lies 0.42 eV below r²SCAN+rVV10's, and its conduction-band bottom 0.46 eV above r²SCAN+rVV10's, whose gap is 3.40 eV with the supercell's settings. Unless it is said below, a deep level stays put while those edges move, so its depth changes by that edge's shift.", "The defect's levels aren't settled, since at a charge of +2, +1 and −2 a run didn't finish or didn't settle.", "The study goes on without counting those runs of the defect, so none of the numbers below is settled. That leaves no calculated state at a charge of +2, +1 and −2, though one there may be stable. It may lie far lower, so any formation energy below may be far too high, and any charge beyond those that were calculated is a guess. The states that are counted give no level in the gap.", "At a charge of 0, one H atom nearby moves 1.9 Å, into the empty site, and then has 1 C at 1.10 Å, while one other H atom moves 1.4 Å towards the site, and 3 atoms have between them formed 1 C–H bond of 1.10 Å and 1 C–C bond of 1.49 Å.", "Formation energy, not settled: 0.61 eV with the Fermi level in mid-gap (0.61 eV at the valence-band top and 0.61 eV at the conduction-band bottom), with a chemical potential, counted from the element at 0 K, of 0.00 eV for C, in equilibrium with Br₂ gas at 1000 K and 1 bar, elemental C, N₂ gas at 1000 K and 1 bar and solid NH₄Br from the Materials Project. By these energies the crystal can't form from Br₂, H₂ and N₂ at 1000 K and 1 bar (−1.08 eV for Br, −0.71 eV for H and −1.03 eV for N), so, of the growths that its competing phases allow, the one that needs the least of those gases is taken, whether or not it is the best. These energies put the crystal 299 meV per atom above its competing phases of other formulas, so it is taken as level with them, which narrows the chemical potentials' range or fixes them.", "At a charge of +2, +1 and −2 at least one starting structure didn't settle, or rearranged the whole cell, and is left out. It didn't settle on every site, so a lower one may have been missed."], "on_the_method": {"known_error": "This sort of defect wasn't checked systematically, but donors' levels deeper than 0.1 eV were 0.4 eV from measured ones on average, and anion vacancies' 0.6 eV; formation energies were 0.5 eV off for Schottky and Frenkel pairs, nearly all in halides, and a like calculation of neutral oxygen vacancies was 0.8 eV off."}}, "run_times": {"this_property": ["Our DFT code, r²SCAN single point (50 atoms, 12 k-points): 23 s on 4 vCPUs (AMD EPYC).", "Our DFT code, r²SCAN single point (50 atoms, 56 k-points): 16 s on 16 vCPUs (AMD EPYC).", "Our DFT code, r²SCAN single point with band energies, 3 runs (50 atoms, 12 k-points): from 9 s (bands at 10 k-points) to 25 s (bands at 58 k-points) on 16 vCPUs (AMD EPYC), summing to 51 s.", "Our DFT code, HSE06 single point with band energies (50 atoms, 10 k-points, bands at 3 k-points): 2.3 min on 32 vCPUs (AMD EPYC).", "Our DFT code, r²SCAN single point with band energies (50 atoms, 32 k-points, bands at 4 k-points): 12 s on 16 vCPUs (AMD EPYC).", "Our DFT code, r²SCAN DFPT Γ-point phonons, permittivity and Born charges with their ground state (50 atoms, 12 k-points, further k-points of its own for the field's response): 3.3 min on 16 vCPUs (AMD EPYC).", "pydefect, finite-size charge corrections, 6 runs: 2 to 4 s each on 4 vCPUs, summing to 18 s.", "Its runs, timed or not, include those on the perfect crystal, and any on an element, but not those behind its hull of competing phases."]}}